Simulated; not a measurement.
{"formula": "V6CoRh", "space_group": "Pm-3", "property": "relaxed structure and formation energy", "method": {"name": "r²SCAN", "program": "dft", "known_error": "On magnetic metals in our tests, it missed measured formation enthalpies by 0.08 eV per atom and volumes by 2% on average. Its competing phases and elements may have used any of our builds. Put on one zero, their energies agreed within 0.13 meV per atom in nine of ten, but about one magnetic run in fifty ended in another state."}, "notes": ["A learned potential took the relaxation's first steps, and DFT finished it. No distortion of lower symmetry was looked for, except any that an order of spins or orbitals brings, so the crystal may be unstable against one.", "The hull is built from a list of measured and predicted phases of these elements, in the same method. Most of those were relaxed by a learned potential and then loosely by DFT, which in a few left the potential's cell as it was.", "In our tests the cohesive energies of 22 transition metals missed by 0.4 eV per atom on average, and a compound carries its elements' errors in proportion.", "The states at the Fermi level are averaged over about 0.1 eV.", "The formation energy is relative to bcc V, ferromagnetic fcc Co (lower in r²SCAN than its usual form) and fcc Rh.", "Our list of phases has no other structure of this formula, so none was compared.", "The relaxed crystal is itself among the listed phases, one from the Materials Project.", "r²SCAN puts the magnetic metals Cr, Fe and Co too low in energy beside many of their compounds, so one that has been made can seem unstable, most of all where that element is among its competing phases. In our tests, the formation energies of CoSb, Co₂P, Zr₂Co, HfCo₂, FeGe, FeSi and Cr₃Si lay about 0.1 to 0.2 eV per atom above measured ones, but those of Pt's alloys with Cr or Fe (CrPt₃, FePt, FePt₃ and Fe₃Pt) lay about as far below."], "caution": "Some of these results are doubtful; see the notes after them.", "structure": {"cell": {"a": 4.686}, "sites": [["V", "6f", 0.2458, 0, 0.5], ["Co", "1a", 0, 0, 0], ["Rh", "1b", 0.5, 0.5, 0.5]], "relaxed_in": "r²SCAN", "before_relaxation": {"source": "a calculated one from the Materials Project", "space_group": "Pm-3", "cell": {"a": 4.691}, "sites": [["V", "6f", 0.2459, 0, 0.5], ["Co", "1a", 0, 0, 0], ["Rh", "1b", 0.5, 0.5, 0.5]]}}, "values": {"formation_energy_eV_per_atom": -0.252, "energy_above_hull_meV_per_atom": 11, "cohesive_energy_eV_per_atom": 5.03, "band_gap_eV": 0.0, "states_at_fermi_level_per_eV_per_atom": 0.57, "unenhanced_sommerfeld_coefficient_mJ_per_K2_per_mol_of_atoms": 1.33, "density_g_per_cm3": 7.55, "volume_Å3_per_atom": 12.86, "magnetic_order": "antiferromagnetic", "kind_of_order_is_decided_in_this_method": false, "net_moment_μB_per_formula_unit": 0.0, "dimensions_of_bonding": 3, "is_polar": false, "nearest_neighbours_Å": {"V–V": 2.3, "V–Co": 2.61, "V–Rh": 2.63}, "neighbours": {"V": "10 V (1 at 2.30, 1 at 2.38 and 8 at 2.87 Å), 2 Co at 2.61 Å and 2 Rh at 2.63 Å", "Co": "12 V at 2.61 Å [icosahedron]", "Rh": "12 V at 2.63 Å [icosahedron]"}, "lowest_mixture_of_other_formulas": [{"formula": "V3Co", "space_group": "Pm-3n", "share_of_atoms": 0.5, "formation_energy_eV_per_atom": -0.16, "structure_is_from": "the Materials Project"}, {"formula": "V3Rh", "space_group": "Pm-3n", "share_of_atoms": 0.5, "formation_energy_eV_per_atom": -0.365, "structure_is_from": "the Materials Project"}], "energy_above_that_mixture_meV_per_atom": 11}, "notes_on_the_results": {"notes": ["The magnetic order is undecided, since the lowest states are too close to rank with confidence. Only some starts reach its moments, and DFT often gives such a metal moments that the real one lacks, so this one's may not be real."]}, "run_times": {"relaxation_and_ground_state": ["The learned potential PET-OMat, first guess at the structure, which DFT may not use (8 atoms): 10 s on 4 vCPUs (AMD EPYC).", "r²SCAN single point, 13 runs: from 5 s (8 atoms, 432 k-points, light settings) to 36 s (8 atoms, 432 k-points, spin-polarised, light settings) on 4 vCPUs (AMD EPYC), summing to 3.6 min.", "r²SCAN single point, 4 runs (16 atoms, spin-polarised): from 14 s (216 k-points, light settings) to 35 s (432 k-points) on 16 vCPUs (AMD EPYC), summing to 85 s.", "r²SCAN relaxation, 3 runs (8 atoms, 432 k-points, spin-polarised): from 8 s (2 steps) to 15 s (6 steps) on 16 vCPUs (AMD EPYC), summing to 36 s.", "r²SCAN single point with band energies (16 atoms, 432 k-points, bands at 189 k-points, spin-polarised): 52 s on 16 vCPUs (AMD EPYC).", "Together these used 61 vCPU-minutes."]}}